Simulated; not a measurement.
{"material": "amorphous Mo₅₂Zr₄₈", "family": "amorphous metals", "design": {"base": "Mo", "second": "Zr", "second_percent": 48, "third": null, "third_percent": 0, "fourth": null, "fourth_percent": 0}, "nominal_atomic_percent": {"Mo": 52.0, "Zr": 48.0}, "method": "One cell of this glass, which learned potentials quenched from the melt and DFT then relaxed. One cell's values scatter about the glass's. So fast a quench leaves more disorder than a real glass has, and the composition may really crystallise or unmix. VASP then calculated the cells in r²SCAN at one k-point, without spin. A cell counts as relaxed if no force is over 0.15 eV/Å. For the moduli, our DFT code relaxed the atoms of this cell further, to a tolerance of 0.01 eV/Å, in r²SCAN at one k-point, at VASP's volume and with spin treated as in VASP. No atom moved by more than 0.04 Å. Our DFT code then relaxed the atoms again under each of six strains, at ±1%. A cell gives no moduli if an atom then moves by over 0.15 Å. One k-point is coarse for a metal, so a finer mesh could move the moduli either way. The moduli are Voigt's averages, an upper bound. Neighbours are counted within the mean of their solid-angle shells, and their means are over the atoms. The mean bond length averages each kind of bond's median. The formation energy is from the elements' crystals and molecules, whose runs had their own cutoff and k-meshes, with no correction.", "check_against_measurements": {"summary": "Against measurements on amorphous metals, this method's mean error, and its root-mean-square error in a change, were: density 3% high and 9% (31 cases); Young's modulus 9% low and 17% (58 cases, and 2 with no value). Over amorphous materials of all sorts, they were 1% high and 2% for 50 bond lengths, and 1% high and 13% for 53 coordination numbers. No formation energy or thermal conductivity was compared. Magnetisations were compared almost only for alloys rich in Fe, Co and Ni. The spins start parallel, so a dilute alloy can keep a moment here and really be no ferromagnet, as Co₄₅Y₅₅ did, with 0.12 T. Moduli for which DFT relaxed the atoms under strain, as here, weren't compared with measurements. In those that were, a learned potential proposed how the atoms shift, which relaxes them less fully, and so gives stiffer values. So this record's method is probably further below measured moduli, on average, than that comparison shows.", "properties": {"density": {"bar": "missed, with an error in a change of 9%, against a bar of 5.5% and 80% for predicting no change", "least_change_taken_as_resolved": "10%"}, "Young's modulus": {"bar": "unchecked", "least_change_taken_as_resolved": "22%"}}}, "atoms_in_the_cell": {"Mo": 52, "Zr": 48}, "density_g_per_cm3": 8.064, "youngs_modulus_gpa": 72.31, "mean_coordination": 12.76, "mean_bond_length_angstrom": 3.055, "formation_energy_ev_per_atom": 0.143, "bulk_modulus_gpa": 142.597, "shear_modulus_gpa": 25.542, "failures": [], "structure_from_the_learned_potential": {"cubic_cell_side_angstrom": 12.459, "positions_angstrom": {"Mo": [[5.667, 7.924, 1.154], [1.665, 2.362, 0.827], [12.41, 6.624, 1.351], [10.362, 8.224, 1.686], [9.249, 4.362, 3.806], [5.772, 7.488, 3.882], [3.428, 8.158, 3.92], [1.939, 5.014, 1.243], [11.474, 11.796, 11.103], [0.042, 8.88, 9.567], [5.16, 2.767, 3.238], [5.441, 7.584, 8.784], [2.015, 10.235, 7.493], [6.826, 7.147, 6.58], [0.575, 1.874, 5.246], [1.357, 5.264, 6.289], [6.228, 6.397, 11.052], [4.268, 5.677, 2.807], [1.224, 12.182, 0.377], [0.819, 0.98, 2.845], [10.162, 9.381, 4.146], [4.098, 3.329, 1.036], [3.784, 0.516, 11.839], [6.47, 9.078, 11.229], [5.727, 3.885, 11.229], [10.734, 1.915, 10.4], [7.563, 2.24, 3.561], [7.663, 2.387, 10.006], [4.079, 8.221, 10.994], [12.034, 9.208, 6.497], [2.638, 3.745, 11.285], [8.166, 7.384, 0.212], [8.988, 5.686, 6.456], [9.212, 11.735, 4.058], [10.58, 0.863, 6.355], [8.558, 0.168, 1.779], [9.848, 10.738, 6.492], [8.872, 0.491, 11.823], [9.894, 5.658, 1.47], [1.506, 7.672, 5.823], [11.924, 2.218, 8.02], [3.512, 10.527, 0.088], [9.329, 8.21, 6.503], [1.895, 10.937, 2.494], [6.243, 0.1, 3.392], [1.71, 6.125, 3.605], [2.359, 10.203, 5.028], [6.438, 0.844, 8.315], [3.691, 0.626, 1.86], [6.724, 12.124, 10.498], [11.631, 1.391, 0.645], [4.162, 5.876, 12.453]], "Zr": [[6.806, 4.977, 1.585], [6.616, 4.729, 4.84], [12.379, 11.59, 4.932], [0.133, 9.398, 0.02], [4.565, 10.797, 9.501], [4.001, 5.766, 5.996], [5.288, 2.301, 6.098], [11.07, 11.251, 1.861], [2.694, 8.015, 1.305], [1.128, 1.462, 10.432], [11.521, 6.848, 7.85], [0.359, 8.843, 3.298], [6.136, 11.345, 0.506], [11.398, 4.001, 6.001], [9.937, 4.272, 8.932], [0.647, 4.537, 9.196], [12.179, 11.833, 8.275], [2.422, 3.104, 7.271], [3.819, 5.314, 9.426], [8.514, 4.726, 11.343], [1.812, 10.698, 10.31], [2.33, 7.729, 8.46], [4.464, 2.062, 9.569], [8.599, 2.843, 6.595], [10.768, 7.02, 11.267], [2.578, 3.405, 3.886], [10.196, 9.614, 9.066], [11.231, 6.662, 4.445], [8.331, 7.163, 9.268], [9.266, 0.203, 8.849], [9.367, 2.911, 1.088], [3.161, 0.508, 4.533], [7.25, 9.736, 5.052], [6.429, 1.825, 0.503], [9.167, 10.121, 11.831], [8.311, 7.058, 3.662], [12.125, 3.916, 2.743], [1.448, 6.733, 11.212], [7.696, 0.183, 6.031], [10.432, 1.655, 3.744], [6.634, 4.544, 8.336], [4.517, 8.807, 6.554], [11.956, 4.097, 11.991], [7.239, 9.976, 8.204], [7.891, 9.726, 2.128], [2.573, 0.306, 7.645], [4.74, 10.391, 3.048], [4.988, 11.594, 6.295]]}}, "structure_relaxed_by_dft": {"cubic_cell_side_angstrom": 12.449, "positions_angstrom": {"Mo": [[5.574, 8.008, 1.116], [1.641, 2.296, 0.839], [12.352, 6.619, 1.309], [10.321, 8.217, 1.668], [9.273, 4.34, 3.847], [5.768, 7.503, 3.799], [3.393, 8.198, 3.831], [1.919, 4.982, 1.221], [11.451, 11.843, 11.065], [0.173, 8.772, 9.431], [5.122, 2.816, 3.253], [5.466, 7.597, 8.745], [2.176, 10.241, 7.528], [6.821, 7.129, 6.496], [0.539, 1.781, 5.379], [1.355, 5.262, 6.297], [6.185, 6.415, 11.026], [4.213, 5.673, 2.744], [1.227, 12.134, 0.368], [0.809, 0.927, 2.882], [10.154, 9.293, 4.192], [4.09, 3.306, 1.011], [3.835, 0.499, 11.797], [6.422, 9.123, 11.202], [5.723, 3.916, 11.174], [10.675, 1.893, 10.42], [7.571, 2.303, 3.573], [7.716, 2.402, 10.0], [4.002, 8.204, 10.916], [12.016, 9.145, 6.483], [2.592, 3.731, 11.267], [8.031, 7.44, 0.257], [9.022, 5.628, 6.424], [9.266, 11.677, 4.101], [10.646, 0.866, 6.424], [8.505, 0.211, 1.865], [9.824, 10.717, 6.542], [8.729, 0.612, 11.794], [9.888, 5.642, 1.476], [1.541, 7.684, 5.792], [11.962, 2.165, 8.127], [3.63, 10.618, 0.083], [9.305, 8.163, 6.542], [1.918, 10.936, 2.482], [6.213, 0.174, 3.453], [1.731, 6.15, 3.544], [2.367, 10.248, 5.009], [6.473, 0.857, 8.309], [3.687, 0.658, 1.892], [6.65, 12.188, 10.56], [11.57, 1.326, 0.669], [4.122, 5.864, 12.418]], "Zr": [[6.817, 5.039, 1.6], [6.602, 4.742, 4.852], [12.333, 11.476, 4.892], [12.342, 9.379, 12.306], [4.573, 10.766, 9.472], [4.013, 5.808, 5.954], [5.305, 2.311, 6.099], [11.023, 11.224, 1.865], [2.62, 8.105, 1.181], [1.118, 1.421, 10.446], [11.561, 6.794, 7.794], [0.36, 8.837, 3.221], [6.191, 11.391, 0.602], [11.403, 3.954, 5.997], [9.888, 4.296, 8.891], [0.607, 4.51, 9.192], [12.266, 11.708, 8.194], [2.482, 3.136, 7.225], [3.827, 5.328, 9.375], [8.487, 4.7, 11.362], [1.878, 10.633, 10.362], [2.387, 7.657, 8.427], [4.471, 2.088, 9.545], [8.583, 2.817, 6.589], [10.717, 6.94, 11.221], [2.503, 3.389, 3.876], [10.277, 9.565, 9.127], [11.27, 6.637, 4.479], [8.311, 7.168, 9.264], [9.306, 0.143, 8.847], [9.362, 2.934, 1.141], [3.195, 0.524, 4.571], [7.258, 9.679, 5.093], [6.419, 1.92, 0.54], [9.103, 10.202, 11.782], [8.334, 7.03, 3.701], [12.107, 3.885, 2.728], [1.404, 6.66, 11.181], [7.675, 0.151, 6.03], [10.436, 1.648, 3.765], [6.629, 4.561, 8.296], [4.506, 8.845, 6.48], [11.917, 4.046, 11.997], [7.279, 9.987, 8.272], [7.921, 9.737, 2.127], [2.641, 0.363, 7.689], [4.786, 10.397, 3.118], [5.021, 11.602, 6.389]]}}, "run_times": ["tight r²SCAN relaxation in our DFT code, 6 runs (100 atoms): 39 to 112 s each on 16 vCPUs (AMD EPYC, Intel Xeon).", "r²SCAN relaxations in our DFT code at a strain of each sign, 31 runs (100 atoms): 70 to 248 s each on 16 vCPUs (AMD EPYC, Intel Xeon)."]}